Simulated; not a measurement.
{"material": "amorphous SiO₂/largely crystalline HfO₂ with an oxide layer of 75% La and 25% Tl", "family": "dipole layers between amorphous silica and largely crystalline hafnia", "design": {"dopant": "Tl", "codopant": "La", "share": 75}, "added_cations_1e14_per_cm2": {"La": 5.44, "Tl": 1.81}, "method": "Learned potentials made this structure. NEP89 quenched the two films, and PET-MAD relaxed them, and then, with every mass set to 25 u, melted the middle of the stack at 5000 K, held it at 3200 K for 4.5 ps, cooled it to 1400 K in 9 ps and then to 100 K, and relaxed it. r²SCAN at 500 eV (PAW, Γ point, dipole correction) then relaxed it for up to 12 steps, towards 0.12 eV/Å. Atoms tagged 0 stayed where the potentials put them, and those tagged 2 moved as one body. The undoped stacks' and crystalline oxides' values were calculated beforehand in the DFT code, with the same PAW files. A threshold shift is the vacuum step of a blank, which is the same stack with a layer of HfO₂, less this stack's.", "check_against_measurements": "This method missed its check: for six elements, differences between mean shifts were 0.32 V off, where 0.25 was allowed and predicting no change gives 0.44. That supports a large change's direction, and not its size. The other quantities are unchecked. No measured shift was compared for Tl.", "limits": "There is no silicon channel, gate metal or fixed charge, and the layer was put at the interface by hand. The potentials have no explicit long-range electrostatics. PET-MAD's energies favour large dipoles more than r²SCAN's do, so it probably exaggerates differences between layers. The slab's free faces can set its gap. The melt's height is fixed by an assumed volume for each oxide, which the added thickness mostly repeats.", "note": "This is one small glass. Its step scatters from glass to glass by 0.6 to 1.2 V, depending on the layer, so only the mean of many is a prediction. A state's shares are as the DFT code divides it among the atoms, and another division would give other shares.", "zero_of_the_shifts": "The blank only adds HfO₂ to HfO₂, which should shift nothing, yet its vacuum step lies 0.26 ± 0.05 V from that of the stack with no layer, for an unknown cause. So the zero of these shifts is unsure by about that much, and those from the blank were mostly more negative than the measured ones.", "threshold_shift_of_all_cells_V": {"mean": -0.825, "standard_error": 0.069, "cells": 127, "mean_from_the_stack_with_no_layer": -0.556}, "r2SCAN": {"vacuum_step_hafnia_less_silica_eV": -0.911, "slab_gap_eV": 4.15, "highest_filled_state_shares": {"O": 0.73, "Si": 0.02, "Hf": 0.01, "La": 0.03, "Tl": 0.21}, "lowest_empty_state_shares": {"O": 0.39, "Si": 0.0, "Hf": 0.61, "La": 0.0, "Tl": 0.0}, "threshold_shift_V": -0.614, "largest_force_left_eV_per_angstrom": 0.064, "dopants": {"La": {"effective_coordination_number": 5.2, "oxygen_bond_angstrom": 2.406, "share_of_its_oxygens_on_Si": 0.48, "share_of_its_oxygens_on_Hf": 0.48}, "Tl": {"effective_coordination_number": 5.87, "oxygen_bond_angstrom": 2.825, "share_of_its_oxygens_on_Si": 0.43, "share_of_its_oxygens_on_Hf": 0.57}}, "Si_O_Si_bridges": 43, "oxygens_on_one_Si": 10, "O_O_bonds": 0}, "structure_from_the_learned_potentials": {"cell_angstrom": [10.5, 10.5, 29.0], "elements": "O Si Si O O O Si O O O O Si O Si Si O Si Si O O O Si Si O O O O O O O O O Si O O O Si Si O O O Si O O O O Si O Si O Si O O O O Si O O Si Si O O Si Si O O Si O Si O O O Hf O O Hf O O Hf O O O Hf Hf Hf O O Hf O O Hf O O Hf O O O Hf O O O O O O Hf Hf O O O O O O O O O O O Hf Hf O O O O O O Hf Hf O O Hf O O Hf Hf Hf O O O O Hf O Hf Hf Hf La La La La O Tl O Tl O O O O O La La O O O", "tags": "110111100111101011111011101101111001010000000011000001100111110010010000122122112221122122111222111111122111211212221221112122122211222221111221111111111111111111", "positions_angstrom": [[1.514, 2.514, 9.352], [2.297, 8.478, 9.092], [0.545, 3.571, 8.66], [6.514, 6.564, 15.136], [10.372, 4.45, 9.892], [0.403, 2.472, 16.448], [3.983, 4.268, 12.365], [4.433, 6.752, 5.073], [5.133, 9.379, 5.569], [9.193, 1.127, 10.218], [4.866, 5.517, 9.289], [9.558, 5.665, 10.595], [1.024, 4.758, 15.295], [8.955, 9.348, 6.709], [6.712, 9.479, 10.994], [5.259, 4.156, 5.129], [0.288, 8.318, 11.312], [0.414, 3.304, 15.067], [2.455, 3.408, 18.726], [3.935, 1.646, 9.477], [8.339, 5.27, 11.614], [8.358, 6.497, 7.963], [2.507, 1.806, 13.261], [6.873, 3.222, 15.154], [3.322, 3.785, 10.928], [4.256, 7.725, 7.51], [8.915, 6.592, 9.449], [0.043, 6.685, 11.417], [6.817, 6.023, 7.887], [3.735, 2.902, 13.317], [1.707, 8.636, 10.601], [7.404, 6.41, 20.283], [4.614, 0.202, 9.153], [9.848, 2.943, 7.686], [9.446, 10.3, 7.923], [7.499, 9.542, 9.546], [4.066, 5.213, 5.507], [2.78, 2.367, 10.352], [5.896, 3.523, 7.539], [5.955, 1.586, 5.614], [10.474, 4.151, 5.396], [6.244, 3.152, 5.993], [1.408, 8.662, 7.746], [2.59, 8.597, 5.506], [10.284, 9.016, 5.784], [8.441, 7.936, 7.283], [7.079, 4.201, 11.513], [7.676, 2.991, 12.468], [6.064, 0.06, 6.227], [7.864, 3.404, 5.807], [1.165, 8.214, 6.213], [2.559, 4.74, 5.059], [1.379, 4.453, 7.562], [5.394, 10.354, 10.539], [2.206, 1.53, 11.644], [1.242, 4.994, 6.011], [0.971, 6.608, 6.042], [2.641, 6.867, 9.173], [7.974, 2.749, 14.096], [8.969, 10.239, 9.466], [2.643, 0.428, 14.005], [6.913, 4.046, 9.883], [9.262, 3.897, 6.471], [3.867, 6.323, 8.3], [3.416, 9.624, 9.05], [5.434, 0.229, 7.727], [4.122, 8.143, 5.912], [0.13, 8.879, 12.81], [6.134, 4.733, 8.6], [9.126, 5.378, 7.113], [7.634, 10.082, 6.07], [3.843, 5.244, 7.106], [3.968, 2.089, 18.307], [5.61, 7.693, 22.124], [5.609, 10.416, 21.931], [0.502, 2.233, 18.457], [9.11, 7.692, 22.123], [7.362, 5.206, 23.885], [0.489, 7.615, 18.053], [5.394, 3.576, 18.66], [9.112, 10.416, 21.931], [0.359, 2.766, 23.935], [9.11, 3.913, 23.512], [9.014, 5.24, 19.682], [7.314, 2.543, 18.89], [3.859, 5.207, 23.886], [9.108, 2.442, 22.123], [3.792, 7.504, 18.568], [3.859, 8.015, 23.938], [7.36, 2.765, 23.941], [9.02, 10.323, 19.843], [0.482, 1.051, 20.265], [9.335, 6.605, 14.438], [9.111, 9.162, 23.514], [0.36, 8.015, 23.937], [0.361, 10.457, 23.888], [3.719, 7.461, 16.435], [1.871, 5.012, 19.826], [5.612, 4.519, 12.139], [5.951, 1.093, 18.253], [7.359, 9.103, 15.826], [7.45, 9.196, 19.562], [3.909, 8.902, 20.155], [0.359, 5.207, 23.886], [2.111, 3.912, 23.512], [5.708, 7.97, 16.322], [2.034, 6.276, 18.292], [4.067, 1.467, 16.456], [7.36, 10.455, 23.888], [3.872, 1.013, 20.103], [9.076, 1.343, 18.445], [9.112, 5.166, 21.928], [3.85, 6.004, 20.176], [2.111, 10.415, 21.931], [5.611, 5.167, 21.93], [5.611, 2.442, 22.125], [7.336, 1.124, 20.378], [5.611, 3.913, 23.512], [7.36, 6.578, 22.412], [9.359, 3.574, 14.498], [8.39, 4.016, 18.01], [0.314, 6.335, 20.272], [2.111, 2.441, 22.123], [0.077, 9.127, 19.382], [3.86, 2.766, 23.938], [3.86, 1.326, 22.414], [5.81, 5.262, 19.779], [7.361, 8.014, 23.939], [2.109, 5.166, 21.929], [2.11, 9.162, 23.513], [7.388, 3.912, 20.299], [5.585, 6.486, 18.141], [0.359, 6.577, 22.411], [5.611, 9.163, 23.514], [0.359, 1.327, 22.413], [2.11, 7.693, 22.121], [3.86, 10.456, 23.889], [0.127, 3.858, 19.616], [2.07, 0.896, 18.187], [2.14, 10.141, 19.806], [0.741, 8.142, 16.172], [7.359, 1.327, 22.414], [3.86, 6.578, 22.412], [5.674, 10.062, 19.714], [7.828, 8.108, 13.729], [6.263, 0.686, 15.777], [2.794, 9.896, 16.068], [9.718, 0.742, 12.336], [1.075, 2.486, 13.789], [4.174, 4.804, 15.659], [3.31, 5.524, 13.078], [4.02, 8.108, 12.589], [6.274, 8.076, 11.67], [9.811, 9.148, 10.359], [5.088, 9.142, 17.951], [2.256, 8.835, 18.261], [8.296, 1.183, 14.237], [1.041, 6.798, 14.315], [8.27, 5.324, 16.064], [4.906, 9.425, 15.11], [9.351, 6.447, 18.002], [7.702, 10.088, 12.139]]}, "structure_after_r2SCAN": {"cell_angstrom": [10.5, 10.5, 29.0], "elements": "O Si Si O O O Si O O O O Si O Si Si O Si Si O O O Si Si O O O O O O O O O Si O O O Si Si O O O Si O O O O Si O Si O Si O O O O Si O O Si Si O O Si Si O O Si O Si O O O Hf O O Hf O O Hf O O O Hf Hf Hf O O Hf O O Hf O O Hf O O O Hf O O O O O O Hf Hf O O O O O O O O O O O Hf Hf O O O O O O Hf Hf O O Hf O O Hf Hf Hf O O O O Hf O Hf Hf Hf La La La La O Tl O Tl O O O O O La La O O O", "tags": "110111100111101011111011101101111001010000000011000001100111110010010000122122112221122122111222111111122111211212221221112122122211222221111221111111111111111111", "positions_angstrom": [[1.535, 2.503, 9.276], [2.324, 8.505, 9.067], [0.545, 3.571, 8.66], [6.637, 6.525, 14.66], [10.383, 4.422, 9.908], [0.681, 2.361, 16.136], [4.032, 4.217, 12.266], [4.433, 6.752, 5.073], [5.133, 9.379, 5.569], [9.412, 1.128, 10.224], [4.869, 5.517, 9.288], [9.579, 5.656, 10.57], [1.338, 4.699, 15.118], [8.955, 9.348, 6.709], [6.725, 9.617, 10.956], [5.259, 4.156, 5.129], [0.285, 8.309, 11.225], [0.607, 3.314, 14.852], [2.79, 3.3, 18.368], [3.978, 1.708, 9.321], [8.343, 5.335, 11.595], [8.358, 6.497, 7.963], [2.564, 1.76, 13.068], [7.066, 3.234, 15.036], [3.349, 3.785, 10.827], [4.256, 7.725, 7.51], [8.941, 6.581, 9.432], [0.098, 6.673, 11.351], [6.817, 6.023, 7.887], [3.818, 2.813, 13.168], [1.674, 8.715, 10.539], [7.732, 6.298, 19.9], [4.623, 0.237, 9.134], [9.848, 2.943, 7.686], [9.446, 10.3, 7.923], [7.481, 9.778, 9.51], [4.066, 5.213, 5.507], [2.829, 2.376, 10.224], [5.896, 3.523, 7.539], [5.955, 1.586, 5.614], [10.474, 4.151, 5.396], [6.244, 3.152, 5.993], [1.408, 8.662, 7.746], [2.59, 8.597, 5.506], [10.284, 9.016, 5.784], [8.441, 7.936, 7.283], [7.134, 4.196, 11.469], [7.813, 3.01, 12.379], [6.064, 0.06, 6.227], [7.864, 3.404, 5.807], [1.165, 8.214, 6.213], [2.559, 4.74, 5.059], [1.379, 4.453, 7.562], [5.362, 10.449, 10.557], [2.316, 1.453, 11.466], [1.242, 4.994, 6.011], [0.971, 6.608, 6.042], [2.659, 6.891, 9.187], [8.194, 2.821, 13.992], [9.015, 10.288, 9.466], [2.546, 0.366, 13.795], [6.975, 4.052, 9.842], [9.262, 3.897, 6.471], [3.867, 6.323, 8.3], [3.439, 9.646, 9.041], [5.434, 0.229, 7.727], [4.122, 8.143, 5.912], [0.12, 8.841, 12.73], [6.134, 4.733, 8.6], [9.126, 5.378, 7.113], [7.634, 10.082, 6.07], [3.843, 5.244, 7.106], [4.299, 1.996, 17.918], [5.954, 7.591, 21.741], [5.952, 10.314, 21.548], [0.827, 2.142, 18.131], [9.453, 7.59, 21.74], [7.705, 5.104, 23.502], [0.801, 7.499, 17.802], [5.721, 3.47, 18.3], [9.456, 10.314, 21.548], [0.703, 2.664, 23.552], [9.453, 3.811, 23.129], [9.355, 5.117, 19.325], [7.643, 2.438, 18.489], [4.202, 5.105, 23.503], [9.451, 2.34, 21.74], [4.125, 7.402, 18.215], [4.202, 7.913, 23.555], [7.703, 2.663, 23.558], [9.333, 10.224, 19.471], [0.825, 0.963, 19.907], [9.532, 6.52, 14.304], [9.455, 9.06, 23.131], [0.704, 7.912, 23.554], [0.704, 10.355, 23.505], [3.91, 7.382, 16.081], [2.221, 4.904, 19.452], [5.66, 4.463, 12.072], [6.268, 0.995, 17.824], [7.526, 9.033, 15.361], [7.772, 9.102, 19.165], [4.284, 8.794, 19.798], [0.702, 5.105, 23.503], [2.454, 3.81, 23.129], [5.868, 7.926, 15.844], [2.372, 6.154, 17.925], [4.314, 1.387, 16.075], [7.703, 10.353, 23.505], [4.216, 0.914, 19.721], [9.417, 1.243, 18.098], [9.455, 5.064, 21.545], [4.196, 5.908, 19.804], [2.454, 10.313, 21.548], [5.954, 5.065, 21.547], [5.954, 2.34, 21.742], [7.643, 1.029, 19.984], [5.954, 3.811, 23.13], [7.703, 6.476, 22.029], [9.551, 3.682, 14.377], [8.776, 3.904, 17.664], [0.666, 6.249, 19.888], [2.454, 2.339, 21.74], [0.399, 9.036, 19.083], [4.203, 2.664, 23.556], [4.203, 1.224, 22.031], [6.143, 5.157, 19.398], [7.704, 7.912, 23.557], [2.452, 5.064, 21.546], [2.454, 9.06, 23.13], [7.718, 3.797, 19.913], [5.912, 6.355, 17.717], [0.702, 6.475, 22.028], [5.954, 9.061, 23.131], [0.702, 1.224, 22.03], [2.453, 7.591, 21.738], [4.203, 10.354, 23.506], [0.48, 3.766, 19.283], [2.388, 0.784, 17.83], [2.477, 10.055, 19.46], [1.004, 8.111, 15.941], [7.702, 1.225, 22.031], [4.203, 6.476, 22.029], [6.002, 9.97, 19.314], [8.036, 7.935, 13.334], [6.444, 0.61, 15.324], [2.952, 9.797, 15.797], [9.912, 0.688, 12.34], [1.148, 2.53, 13.493], [4.174, 4.726, 15.536], [3.346, 5.462, 12.975], [4.144, 8.097, 12.391], [6.364, 8.123, 11.456], [9.704, 9.05, 10.32], [5.378, 9.044, 17.551], [2.565, 8.703, 17.989], [8.595, 1.276, 14.152], [1.237, 6.724, 14.105], [8.328, 5.385, 15.89], [5.026, 9.348, 14.661], [9.64, 6.374, 17.697], [7.683, 10.193, 12.137]]}, "run_times": ["melt and quench of 2 cells with the learned potential PET-MAD, 64 runs (162 atoms): 4,202 to 8,250 s each on 4 vCPUs (AMD EPYC).", "r²SCAN relaxation, 127 runs (162 atoms): 141 to 1,299 s each on 16 vCPUs (AMD EPYC, Intel Xeon).", "HSE06 single point, 4 runs (162 atoms): 503 to 770 s each on 16 vCPUs (AMD EPYC, Intel Xeon)."]}